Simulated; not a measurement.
{"series": "The I1 stacking fault on (0 0 0 1) in wurtzite BeO, by biaxial strain", "what_changes": "the biaxial strain", "about": "These values are gathered from the members' own records, and the series may have further members that aren't given here. A pair of members is compared in the methods that have both. The methods disagree on it if two put it in opposite orders, each by more than any stated margin, and it's otherwise too close to tell if one is within that margin. Signs are counted likewise. A percentage is null where the mean size is within the margin. Agreement between methods doesn't show that they're right.", "quantities": [{"quantity": "the fault's energy, in mJ/m²", "methods_and_checks": [{"for": ["−2% of biaxial strain", "+2% of biaxial strain"], "about": "r²SCAN relaxed a member in the DFT code, with plane waves and PAW, and any other functional is a single point on that structure, scaled to its own volume but for HSE06 and TASK. The strain lies in the fault's plane, and the crystal is free along the normal. Against measured intrinsic, I2 and single Shockley faults in 20 semiconductors, the median error was 10% (6 mJ/m²) in r²SCAN, 11% in HSE06, 18% in PBEsol and 29% in LDA. r²SCAN missed by a factor of 1.7 to 4.6 in ZnO, where it was low, and in GaN, InN, BeO, ZnS and ZnSe, where it was high. Other stackings' energies weren't checked. The effect of strain or of carriers hasn't been checked against measurements."}, {"for": ["none"], "about": "r²SCAN relaxed a member in the DFT code, with plane waves and PAW, and any other functional is a single point on that structure, scaled to its own volume but for HSE06 and TASK. Against measured intrinsic, I2 and single Shockley faults in 20 semiconductors, the median error was 10% (6 mJ/m²) in r²SCAN, 11% in HSE06, 18% in PBEsol and 29% in LDA. r²SCAN missed by a factor of 1.7 to 4.6 in ZnO, where it was low, and in GaN, InN, BeO, ZnS and ZnSe, where it was high. Other stackings' energies weren't checked."}], "members": [{"member": "−2% of biaxial strain", "r2SCAN": 26.2, "HSE06": 31.5, "PBEsol": 23.5, "LDA": 20.8}, {"member": "none", "r2SCAN": 36.5, "HSE06": 42.4, "PBEsol": 33.6, "LDA": 31.0}, {"member": "+2% of biaxial strain", "r2SCAN": 49.0, "HSE06": 56.0, "PBEsol": 46.2, "LDA": 44.0}], "agreement": {"margin": 2.0, "all methods": {"on_each_member's_sign": {"agree": 3, "disagree": 0}, "on_each_pair's_order": {"agree": 3, "disagree": 0}}, "HSE06 against r2SCAN": {"on_each_member's_sign": {"agree": 3, "disagree": 0}, "on_each_pair's_order": {"agree": 3, "disagree": 0}, "mean_difference": 6.07, "mean_absolute_difference_as_percent_of_the_mean_size": 16.3, "mean_absolute_difference_in_changes_between_members_as_percent_of_their_mean_size": 7.5}, "PBEsol against r2SCAN": {"on_each_member's_sign": {"agree": 3, "disagree": 0}, "on_each_pair's_order": {"agree": 3, "disagree": 0}, "mean_difference": -2.8, "mean_absolute_difference_as_percent_of_the_mean_size": 7.5, "mean_absolute_difference_in_changes_between_members_as_percent_of_their_mean_size": 0.9}, "LDA against r2SCAN": {"on_each_member's_sign": {"agree": 3, "disagree": 0}, "on_each_pair's_order": {"agree": 3, "disagree": 0}, "mean_difference": -5.3, "mean_absolute_difference_as_percent_of_the_mean_size": 14.2, "mean_absolute_difference_in_changes_between_members_as_percent_of_their_mean_size": 2.2}}}, {"quantity": "the narrowing of the gap in the repeated cell, in eV", "methods_and_checks": [{"for": ["−2% of biaxial strain", "+2% of biaxial strain"], "about": "Repeating the fault confines an edge that it doesn't bind, which lessens a narrowing or makes it negative. A lone fault has no such part. r²SCAN relaxed a member in the DFT code, with plane waves and PAW, and any other functional is a single point on that structure, scaled to its own volume but for HSE06 and TASK. Against 12 measured falls of an exciton's energy at stacking faults, HSE06's narrowing had a median error of 23% (0.03 eV). It was within 15% for six of seven faults in 4H-SiC and 78% too large for the (4,1) fault, and 31 to 52% too small in GaN, ZnO and GaAs. Other boundaries' levels weren't checked. Cells half as long again moved five narrowings by 0.02 eV (14%) on average, and more than doubled 3C-SiC's, which is polar. The effect of strain or of carriers hasn't been checked against measurements."}, {"for": ["none"], "about": "Repeating the fault confines an edge that it doesn't bind, which lessens a narrowing or makes it negative. A lone fault has no such part. r²SCAN relaxed a member in the DFT code, with plane waves and PAW, and any other functional is a single point on that structure, scaled to its own volume but for HSE06 and TASK. Against 12 measured falls of an exciton's energy at stacking faults, HSE06's narrowing had a median error of 23% (0.03 eV). It was within 15% for six of seven faults in 4H-SiC and 78% too large for the (4,1) fault, and 31 to 52% too small in GaN, ZnO and GaAs. Other boundaries' levels weren't checked. Cells half as long again moved five narrowings by 0.02 eV (14%) on average, and more than doubled 3C-SiC's, which is polar."}], "members": [{"member": "−2% of biaxial strain", "HSE06": 0.026, "r2SCAN": 0.026, "TASK": 0.033}, {"member": "none", "HSE06": 0.019, "r2SCAN": 0.019, "TASK": 0.025}, {"member": "+2% of biaxial strain", "HSE06": 0.031, "r2SCAN": 0.031, "TASK": 0.039}], "agreement": {"margin": 0.01, "all methods": {"on_each_member's_sign": {"agree": 3, "disagree": 0}, "on_each_pair's_order": {"agree": 1, "disagree": 0, "too_close_to_tell": 2}}, "r2SCAN against HSE06": {"on_each_member's_sign": {"agree": 3, "disagree": 0}, "on_each_pair's_order": {"agree": 1, "disagree": 0, "too_close_to_tell": 2}, "mean_difference": 0.0, "mean_absolute_difference_as_percent_of_the_mean_size": 0.0, "mean_absolute_difference_in_changes_between_members_as_percent_of_their_mean_size": null}, "TASK against HSE06": {"on_each_member's_sign": {"agree": 3, "disagree": 0}, "on_each_pair's_order": {"agree": 1, "disagree": 0, "too_close_to_tell": 2}, "mean_difference": 0.007, "mean_absolute_difference_as_percent_of_the_mean_size": 27.6, "mean_absolute_difference_in_changes_between_members_as_percent_of_their_mean_size": null}}}]}